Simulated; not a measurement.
{"formula": "V4MoRh5", "space_group": "P4/mmm", "property": "electric field gradients and quadrupole couplings", "method": {"name": "r²SCAN", "program": "dft", "known_error": "In our tests on 74 crystals, none a known magnet or with a U, 83 quadrupole couplings lay typically 10% from the measured ones, but small ones can be far off, and in four salts with nearly degenerate d orbitals Fe's Mössbauer splittings were mostly 1.6 to 3 times too large."}, "notes": ["The gradients are for atoms at rest. Vzz is the tensor's principal value of largest size. A coupling is the size of eQVzz/h, for the isotope's tabulated quadrupole moment Q (Stone, IAEA, INDC(NDS)-0833, 2021). A site's number counts its element's sites in the structure's order.", "The gradients are those of the magnetic state, whose order, uneven filling of the orbitals or slight distortion can give a site a gradient or an asymmetry that the structure's symmetry forbids. Where it makes a site's atoms differ, the largest is given. An NQR line leaves out the hyperfine field of that order, which would split it."], "caution": "Some of these results are doubtful; see the notes after them.", "values": {"sites": {"V1": {"Vzz_1e21_V_per_m2": 0.68, "asymmetry": 0.16, "Vzz_axis": "at 42° to its shortest bond (to Rh)", "isotope": "51V", "quadrupole_coupling_size_MHz": 0.857, "highest_NQR_line_MHz": 0.183}, "V2": {"Vzz_1e21_V_per_m2": 0.66, "asymmetry": 0.26, "Vzz_axis": "along c", "isotope": "51V", "quadrupole_coupling_size_MHz": 0.825, "highest_NQR_line_MHz": 0.176}, "Mo": {"Vzz_1e21_V_per_m2": null}, "Rh1": {"Vzz_1e21_V_per_m2": 4.06, "asymmetry": 0.02}, "Rh2": {"Vzz_1e21_V_per_m2": 1.95, "asymmetry": 0.04}, "Rh3": {"Vzz_1e21_V_per_m2": 4.28, "asymmetry": 0.05}}}, "structure": {"cell": {"a": 2.734, "c": 18.359}, "sites": [["V", "2g", 0, 0, 0.2043], ["V", "2g", 0, 0, 0.4015], ["Mo", "1a", 0, 0, 0], ["Rh", "1d", 0.5, 0.5, 0.5], ["Rh", "2h", 0.5, 0.5, 0.1064], ["Rh", "2h", 0.5, 0.5, 0.3034]], "relaxed_in": "r²SCAN", "starting_structure": "a calculated one from the Alexandria database"}, "ground_state": {"method": "r²SCAN", "program": "dft", "energy_above_hull_meV_per_atom": 30, "magnetic_order": "antiferromagnetic"}, "notes_on_the_results": {"notes": ["In 10²¹ V/m², Vzz comes out as +0.37 (asymmetry 0.41) at Mo. That isn't given as a value, since it changes much with the k-points.", "At V1, a coarser mesh of k-points changes the gradient by 7%.", "At V2, a coarser mesh of k-points changes the gradient by 6%.", "By Löwdin's projections, V1's d orbitals hold 3.83 electrons, and dxy + dx²−y² − (dxz + dyz)/2 − dz² is +0.10, with z along the axis of Vzz; V2's d orbitals hold 3.83 electrons, and dxy + dx²−y² − (dxz + dyz)/2 − dz² is +0.10, with z along the axis of Vzz. These counts move charge from anions to cations, so they compare only between sites with like neighbours, and to about 0.03 electron. A positive imbalance makes Vzz more positive, but uneven p orbitals, which aren't counted, often outweigh it.", "At Rh1, Rh2 and Rh3, a coarser mesh of k-points may change the gradient by up to a quarter, or by 0.04 × 10²¹ V/m² where it is small.", "The remaining notes are on the crystal's structure and ground state.", "Only some starts reach its moments, and DFT often gives such a metal moments that the real one lacks, so this one's may not be real.", "In its magnetic order, a distortion strains the crystal by up to 0.3% and shifts atoms by up to 0.02 Å, which is averaged out in the structure that is given."]}, "run_times": {"this_property": ["r²SCAN single point with electric field gradients, 2 runs (40 atoms, spin-polarised): 3.9 min (180 k-points) and 4.0 min (112 k-points) on 16 vCPUs (Intel Xeon).", "r²SCAN single point (40 atoms, 160 k-points, spin-polarised): 4.6 min on 16 vCPUs (Intel Xeon).", "Together these used 3.3 vCPU-hours."]}}